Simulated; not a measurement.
{"series": "F at the O vacancy of amorphous HfO₂ in a stack of amorphous HfO₂ on amorphous SiO₂, by its depth at interface 1, amorphous HfO₂ under amorphous SiO₂", "what_changes": "its depth, and with it the local bonds and strain, which differ from site to site", "about": "These values are gathered from the members' own records, and the series may have further members that aren't given here. A pair of members is compared in the methods that have both. The methods disagree on it if two put it in opposite orders, each by more than any stated margin, and it's otherwise too close to tell if one is within that margin. Signs are counted likewise. A percentage is null where the mean size is within the margin. Agreement between methods doesn't show that they're right.", "quantities": [{"quantity": "the binding energy against the free atoms or radicals, in eV, with the Fermi level at mid-gap in amorphous HfO₂", "methods_and_checks": ["Plane-wave PAW DFT, with waves that fade out about a cutoff of 510 eV and end at 561, the one k-point (¼, ¼, ¼) and 0.01 eV of Gaussian smearing. The meta-GGA r²SCAN and the screened hybrid HSE06 each relaxed all the atoms, at a fixed lattice. The learned potential PET-MAD proposed the forms. Each defect is in its lowest held charge, and a group such as OH is whole unless a note says otherwise. A layer's band edges are calculated apart, in the same functional on a k-mesh, and lined up by the potential at its inner atoms. They are the bulk material's, and lack a thin layer's confinement, though a monolayer's are those of the lone sheet. A crystal's have r²SCAN's shift from spin–orbit coupling, which nothing else has, and a glass's lie in the tails of its bands. Against 10 measured activation energies of H₂'s reaction with dangling bonds and of the H's loss, with zero-point terms, HSE06 was 0.35 eV off on average (16% of their size). That missed our marks, but beat predicting no change between like cases. The others' mean misses were: HISS 0.36 eV (17%), r²SCAN 0.39 eV (18%). At the Si and Ge of a channel, its barriers counted from H₂ in the gas were on average 0.33 eV too low (21%), and its energies to free an H atom 0.48 eV too high (18%). Some of the measured barriers count from H₂ dissolved in the oxide, which could move that first error by 0.1 eV (6%) either way. Those are all in Si, SiGe, SiC or SiO₂, and no other material's, passivant's or step's energy was checked. r²SCAN's anharmonic X–H stretches were on average 2.6% from 12 measured ones, some of them on free surfaces. That failed our check, as it did no better between like cases than predicting no change. Against 10 measured levels of dangling bonds at Si and SiC under SiO₂, HSE06 was 0.58 eV off on average (28% of the gap). That failed our check, as it did no better between like cases than predicting no change. On Si its +1/0 levels were on average 0.31 eV too low (28%), and its 0/−1 levels 0.13 eV too high (12%). On SiC those of a C adatom over a second-layer C, which may not be the measured centre, were 2.01 eV too high (62%). Against 46 measured levels of main-group defects in bulk crystals, placed in the middle of such stacks' channels, HSE06 gave a value for 43, and was 0.13 eV off on average (7% of the gap). That missed our marks, but beat predicting no change between like cases. Against 24 measured levels of transition metals placed likewise, HSE06 was 0.18 eV off on average (13% of the gap). That passed our check. Against 9 measured levels in insulators, which are less surely assigned, HSE06 gave a value for 7, and was 0.54 eV off on average (8% of the insulator's calculated gap), mostly too low. That missed our marks, but beat predicting no change between like cases. Against 36 measured valence offsets at insulators, HSE06 was 0.73 eV off on average (36% of their size), mostly too low. That missed our marks, but beat predicting no change between like cases. HSE06's isotropic hyperfine couplings were a median of 22% from 9 measured ones. That missed our marks, but beat predicting no change between like cases. For amorphous HfO₂ on amorphous SiO₂, the HSE06 barrier for holes from amorphous HfO₂ into amorphous SiO₂, as a mean over its interfaces, is 0.37 eV (36%) under the median of 2 laboratories' measurements."], "members": [{"member": "at a depth of 1.2 Å (O222, which was bonded to three Hf)", "note": "At mid-gap HSE06 has the charge +2 when bare, and +1 with the passivant. Bare: In r²SCAN charge +2 lies 0.79 eV lower, by its relaxation alone, once the defect has moved to a site nearby, which isn't counted here. With the passivant: In charge +1 the atoms ended in different forms in HSE06 and r²SCAN, so part of their difference is one of structure. With the passivant: In HSE06's charge +1 the stack has rebonded well beyond the defect, and an atom over 5 Å away has moved by over 1 Å. Its energy and levels include that rearrangement.", "HSE06": 5.62, "HISS": 5.74, "r²SCAN": 6.2}, {"member": "at a depth of 2.0 Å (O114, which was bonded to four Hf)", "note": "At mid-gap HSE06 has the charge +2 when bare, and +1 with the passivant. Bare: In HSE06's charge +2 every held start rebonded, so that the defect left the site at which it was made, or spread into the glass. A level to a charge that stayed includes that rearrangement, which needn't be undone when the carrier returns. Bare: In r²SCAN charge +1 lies 0.61 eV lower, by its relaxation alone, once the defect has moved to a site nearby, which isn't counted here.", "HSE06": 5.46, "HISS": 5.49, "r²SCAN": 6.01}, {"member": "at a depth of 2.7 Å (O80, which was bonded to three Hf)", "note": "At mid-gap HSE06 has the charge +2 when bare, and +1 with the passivant. Bare: In HSE06's charge +2 and +1 the atoms that have moved or rebonded reach nearly or right across the cell, so that form may need its own periodic images. Bare: In HSE06's charge +2 the stack has rebonded well beyond the defect, and an atom over 5 Å away has moved by over 1 Å. Its energy and levels include that rearrangement. With the passivant: In HSE06 these atoms have left their sites in the clean stack, by up to 1.8 Å: in charge −1, O191. The energies and levels of such a charge include that rearrangement.", "HSE06": 5.29, "HISS": 5.33, "r²SCAN": 5.84}, {"member": "at a depth of 5.5 Å (O189, which was bonded to three Hf)", "note": "At mid-gap HSE06 has the charge +2 when bare, and +1 with the passivant.", "HSE06": 5.85, "HISS": 5.93, "r²SCAN": 6.37}], "agreement": {"margin": 0.05, "all methods": {"on_each_member's_sign": {"agree": 4, "disagree": 0}, "on_each_pair's_order": {"agree": 6, "disagree": 0}}, "HISS against HSE06": {"on_each_member's_sign": {"agree": 4, "disagree": 0}, "on_each_pair's_order": {"agree": 6, "disagree": 0}, "mean_difference": 0.0675, "mean_absolute_difference_as_percent_of_the_mean_size": 1.2, "mean_absolute_difference_in_changes_between_members_as_percent_of_their_mean_size": 16.8}, "r²SCAN against HSE06": {"on_each_member's_sign": {"agree": 4, "disagree": 0}, "on_each_pair's_order": {"agree": 6, "disagree": 0}, "mean_difference": 0.55, "mean_absolute_difference_as_percent_of_the_mean_size": 9.9, "mean_absolute_difference_in_changes_between_members_as_percent_of_their_mean_size": 9.8}}}, {"quantity": "the energy that passivation takes up, in eV, with atoms exchanged with their elements and the Fermi level at mid-gap in amorphous HfO₂", "methods_and_checks": ["Plane-wave PAW DFT, with waves that fade out about a cutoff of 510 eV and end at 561, the one k-point (¼, ¼, ¼) and 0.01 eV of Gaussian smearing. The meta-GGA r²SCAN and the screened hybrid HSE06 each relaxed all the atoms, at a fixed lattice. The learned potential PET-MAD proposed the forms. Each defect is in its lowest held charge, and a group such as OH is whole unless a note says otherwise. A layer's band edges are calculated apart, in the same functional on a k-mesh, and lined up by the potential at its inner atoms. They are the bulk material's, and lack a thin layer's confinement, though a monolayer's are those of the lone sheet. A crystal's have r²SCAN's shift from spin–orbit coupling, which nothing else has, and a glass's lie in the tails of its bands. Against 10 measured activation energies of H₂'s reaction with dangling bonds and of the H's loss, with zero-point terms, HSE06 was 0.35 eV off on average (16% of their size). That missed our marks, but beat predicting no change between like cases. The others' mean misses were: HISS 0.36 eV (17%), r²SCAN 0.39 eV (18%). At the Si and Ge of a channel, its barriers counted from H₂ in the gas were on average 0.33 eV too low (21%), and its energies to free an H atom 0.48 eV too high (18%). Some of the measured barriers count from H₂ dissolved in the oxide, which could move that first error by 0.1 eV (6%) either way. Those are all in Si, SiGe, SiC or SiO₂, and no other material's, passivant's or step's energy was checked. r²SCAN's anharmonic X–H stretches were on average 2.6% from 12 measured ones, some of them on free surfaces. That failed our check, as it did no better between like cases than predicting no change. Against 10 measured levels of dangling bonds at Si and SiC under SiO₂, HSE06 was 0.58 eV off on average (28% of the gap). That failed our check, as it did no better between like cases than predicting no change. On Si its +1/0 levels were on average 0.31 eV too low (28%), and its 0/−1 levels 0.13 eV too high (12%). On SiC those of a C adatom over a second-layer C, which may not be the measured centre, were 2.01 eV too high (62%). Against 46 measured levels of main-group defects in bulk crystals, placed in the middle of such stacks' channels, HSE06 gave a value for 43, and was 0.13 eV off on average (7% of the gap). That missed our marks, but beat predicting no change between like cases. Against 24 measured levels of transition metals placed likewise, HSE06 was 0.18 eV off on average (13% of the gap). That passed our check. Against 9 measured levels in insulators, which are less surely assigned, HSE06 gave a value for 7, and was 0.54 eV off on average (8% of the insulator's calculated gap), mostly too low. That missed our marks, but beat predicting no change between like cases. Against 36 measured valence offsets at insulators, HSE06 was 0.73 eV off on average (36% of their size), mostly too low. That missed our marks, but beat predicting no change between like cases. HSE06's isotropic hyperfine couplings were a median of 22% from 9 measured ones. That missed our marks, but beat predicting no change between like cases. For amorphous HfO₂ on amorphous SiO₂, the HSE06 barrier for holes from amorphous HfO₂ into amorphous SiO₂, as a mean over its interfaces, is 0.37 eV (36%) under the median of 2 laboratories' measurements."], "members": [{"member": "at a depth of 1.2 Å (O222, which was bonded to three Hf)", "note": "At mid-gap HSE06 has the charge +2 when bare, and +1 with the passivant. Bare: In r²SCAN charge +2 lies 0.79 eV lower, by its relaxation alone, once the defect has moved to a site nearby, which isn't counted here. With the passivant: In charge +1 the atoms ended in different forms in HSE06 and r²SCAN, so part of their difference is one of structure. With the passivant: In HSE06's charge +1 the stack has rebonded well beyond the defect, and an atom over 5 Å away has moved by over 1 Å. Its energy and levels include that rearrangement.", "r²SCAN": -5.35}, {"member": "at a depth of 2.0 Å (O114, which was bonded to four Hf)", "note": "At mid-gap HSE06 has the charge +2 when bare, and +1 with the passivant. Bare: In HSE06's charge +2 every held start rebonded, so that the defect left the site at which it was made, or spread into the glass. A level to a charge that stayed includes that rearrangement, which needn't be undone when the carrier returns. Bare: In r²SCAN charge +1 lies 0.61 eV lower, by its relaxation alone, once the defect has moved to a site nearby, which isn't counted here.", "HSE06": -4.68, "HISS": -4.84, "r²SCAN": -5.16}, {"member": "at a depth of 2.7 Å (O80, which was bonded to three Hf)", "note": "At mid-gap HSE06 has the charge +2 when bare, and +1 with the passivant. Bare: In HSE06's charge +2 and +1 the atoms that have moved or rebonded reach nearly or right across the cell, so that form may need its own periodic images. Bare: In HSE06's charge +2 the stack has rebonded well beyond the defect, and an atom over 5 Å away has moved by over 1 Å. Its energy and levels include that rearrangement. With the passivant: In HSE06 these atoms have left their sites in the clean stack, by up to 1.8 Å: in charge −1, O191. The energies and levels of such a charge include that rearrangement.", "HSE06": -4.51, "HISS": -4.68, "r²SCAN": -4.98}, {"member": "at a depth of 5.5 Å (O189, which was bonded to three Hf)", "note": "At mid-gap HSE06 has the charge +2 when bare, and +1 with the passivant.", "HSE06": -5.08, "HISS": -5.28, "r²SCAN": -5.52}]}]}